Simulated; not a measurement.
{"formula": "KPbPdF6", "space_group": "Imma", "property": "effective masses", "method": {"name": "r²SCAN without spin–orbit coupling or phonons, as the bare bands' conductivity masses, averaged over each edge's carriers at 300 K", "program": "The DFT code and BoltzTraP2 26.3.1", "known_error": "We have no test on magnets, whose masses depend strongly on the functional."}, "notes": ["A carrier's mass is the harmonic mean over directions.", "The distance to the next band is the least at one k-point, among the states within 0.1 eV of the edge.", "Spin–orbit coupling on its heavy atoms can change the masses markedly.", "The moments are held in their order, which a real crystal may have lost at 300 K. Another order, even of nearly the same energy, can halve or double a heavy mass.", "The remaining notes are on the crystal's structure and ground state.", "r²SCAN can choose the wrong magnetic order, or give one to a crystal that really has none."], "caution": "Some of these results are doubtful; see the notes after them.", "values": {"electron_mass_mₑ": 2.2, "electron_masses_by_direction_mₑ": {"along c": 1.2, "along a": 2.0, "along b": "over 50"}, "electron_density_of_states_mass_mₑ": 3.8, "effective_density_of_conduction_states_at_300_K_per_cm3": 1.9e+20, "distance_to_the_next_conduction_band_of_its_spin_eV": 0.03, "hole_mass_mₑ": 2.2, "hole_masses_by_direction_mₑ": {"along b": 0.9, "along c": 5.9, "along a": 11}, "hole_density_of_states_mass_mₑ": 3.2, "effective_density_of_valence_states_at_300_K_per_cm3": 1.4e+20, "distance_to_the_next_valence_band_of_its_spin_eV": 0.0}, "structure": {"cell": {"a": 7.769, "b": 7.943, "c": 10.079}, "sites": [["K", "4e", 0, 0.25, 0.6623], ["Pb", "4c", 0.25, 0.25, 0.25], ["Pd", "4a", 0, 0, 0], ["F", "4e", 0, 0.25, 0.0787], ["F", "4e", 0, 0.25, 0.3916], ["F", "16j", 0.1762, 0.0418, 0.8653]], "relaxed_in": "r²SCAN", "starting_structure": "a calculated one from the Alexandria database"}, "ground_state": {"method": "r²SCAN", "program": "dft", "energy_above_hull_meV_per_atom": 49, "magnetic_order": "antiferromagnetic"}, "notes_on_the_results": {"notes": ["The gap of these bands, 1.37 eV, is well under HSE06's, 3.08, so their edges may be other states than the real ones, or have other shapes.", "The magnetic cell is twice as large as the crystal's primitive cell. That folds the bands, so the next band can be the same one, brought from another wavevector.", "The remaining notes are on the crystal's structure and ground state.", "Without a U, the gap in r²SCAN of a compound with moments on an open d shell can be several times too narrow."]}, "run_times": {"this_property": ["r²SCAN single point with band energies, 8 runs (36 atoms, 72 k-points, spin-polarised): from 22 s (bands at 1 k-point) to 3.4 min (bands at 153 k-points) on 16 vCPUs (Intel Xeon), summing to 17 min.", "BoltzTraP2, band interpolation and Boltzmann transport (36 atoms, 16 bands, 394 irreducible k-points): 4 s on 4 vCPUs (AMD EPYC).", "Together these used 4.5 vCPU-hours."]}}